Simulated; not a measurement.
{"formula": "ZrZn2", "space_group": "Fd-3m", "property": "Raman spectrum", "method": {"name": "harmonic modes at Γ, from force constants by displacements in r²SCAN", "program": "Our DFT code, with our own scripts for the modes and their symmetries", "known_error": "In our tests on 8 metals, half of 23 measured Raman lines were met within 2.1%, but three were 13 to 15% off."}, "notes": ["The lines' areas aren't calculated.", "Scattering by magnons is left out.", "The k-points can move a metal's low modes far: in our tests a denser mesh raised one by half in one metal, and made a large imaginary one real in another.", "The remaining notes are on the crystal's structure and ground state.", "r²SCAN can give a metal moments that are too large, or that the real one lacks, and can choose the wrong order."], "caution": "Some of these results are doubtful; see the notes after them.", "structure": {"origin_choice": 2, "cell": {"a": 7.354}, "sites": [["Zr", "8a", 0.125, 0.125, 0.125], ["Zn", "16d", 0.5, 0.5, 0.5]], "relaxed_in": "r²SCAN", "starting_structure": "a measured one from the Crystallography Open Database"}, "values": {"lines_allowed_by_symmetry": 1, "strongest_line_cm-1": 158, "strongest_line_percent_of_area": null, "strongest_line_efficiency_1e-9_per_cm_per_sr": null, "total_efficiency_1e-9_per_cm_per_sr": null, "lines": [{"frequency_cm-1": 158, "symmetry": "T2g", "kinetic_energy_and_motion": "Zr 100%"}], "optical_modes_by_where_symmetry_allows_them": {"Raman": "T2g", "infrared": "2T1u", "neither Raman nor infrared": "A2u + Eu + T2u"}}, "ground_state": {"method": "r²SCAN", "program": "our DFT code", "energy_above_hull_meV_per_atom": 0, "magnetic_order": "ferromagnetic"}, "notes_on_the_results": {"notes": ["In r²SCAN the crystal has no gap, so any laser would be in resonance.", "A separate calculation of its harmonic spectrum, by frozen waves, found no imaginary mode at its own wavevectors.", "The remaining notes are on the crystal's structure and ground state.", "Only estimates put some other structures of this formula higher, so one may still be lower. They rest partly on stored DFT results in our DFT code's r²SCAN and VASP's r²SCAN, shifted by a fit to the scale of our DFT code's r²SCAN, and partly on a structure that a learned potential relaxed, and DFT didn't."]}, "run_times": {"this_property": ["Our DFT code, r²SCAN finite-difference Γ-point phonons with their ground state (6 atoms, 1,024 k-points, spin-polarised): 81 s on 16 vCPUs (Intel Xeon)."]}}